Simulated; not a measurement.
{"formula": "Ba8IrO2", "space_group": "C2/m", "property": "a calculation that gave no result", "of": {"calculation": "small strains"}, "method": {"name": "small strains, for the crystal as relaxed in r²SCAN+rVV10", "program": "The DFT code for the ground state"}, "notes": ["The remaining notes are on the crystal's structure and ground state.", "r²SCAN+rVV10 can give a metal moments that are too large, or that the real one lacks, and can choose the wrong order."], "caution": "The crystal's structure or ground state is in some doubt; see the notes after the results.", "structure": {"cell": {"a": 14.256, "b": 10.226, "c": 7.285, "beta": 90.82}, "sites": [["Ba", "4i", 0.1667, 0, 0.2915], ["Ba", "4i", 0.3608, 0, 0.7252], ["Ba", "8j", 0.1074, 0.1903, 0.7742], ["Ir", "2a", 0, 0, 0], ["O", "4i", 0.1978, 0, 0.6366]], "relaxed_in": "r²SCAN+rVV10", "starting_structure": "a calculated one from the Alexandria database"}, "ground_state": {"method": "r²SCAN+rVV10", "program": "dft", "energy_above_hull_meV_per_atom": 54, "magnetic_order": "ferromagnetic", "kind_of_order_is_decided_in_this_method": false}, "notes_on_the_results": {"notes": ["A strained cell's electrons did not reach self-consistency.", "The remaining notes are on the crystal's structure and ground state.", "The magnetic order is undecided, since no order with opposed spins was tried."]}, "run_times": {"this_calculation": ["r²SCAN+rVV10 relaxation in a fixed cell for the elastic constants (11 atoms, 441 k-points, spin-polarised, 7 steps): 15 min on 16 vCPUs (AMD EPYC).", "r²SCAN+rVV10 relaxation in a fixed cell for the elastic constants, 2 runs (11 atoms, 441 k-points, spin-polarised, 7 steps): 2.9 to 8.8 min each on one H100 GPU.", "r²SCAN+rVV10 relaxation in a fixed cell for the elastic constants, with its SCF unconverged, 3 runs (11 atoms, 441 k-points, spin-polarised): from 8.4 min (1 step) to 13 min (2 steps) on 16 vCPUs (AMD EPYC), summing to 30 min.", "r²SCAN+rVV10 relaxation in a fixed cell for the elastic constants, with its SCF unconverged, 4 runs (11 atoms, 441 k-points, spin-polarised): from 2.3 min (1 step) to 6.1 min (2 steps) on one H100 GPU, summing to 14 min.", "Together these used 12 vCPU-hours and 25 min of an H100."]}}